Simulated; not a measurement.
{"formula": "Sc4Pt2AgGa", "space_group": "R-3m", "property": "orbital make-up of the electronic states", "method": {"name": "r²SCAN, with Löwdin's projections of the states", "program": "our DFT code", "known_error": "In our tests on 61 crystals, our DFT code and VASP agreed within 0.05 eV on a centre and 1 point on a share nine times in ten, but another choice of orbitals often changes a share by 10 to 60% of itself, and typically moves a centre by 0.1 eV, or by 0.3 for an early metal's d and 0.7 for a metal's p."}, "notes": ["Our DFT code projects the states on free atoms' orbitals, made orthogonal by Löwdin's method, and our own script averages over energy, so counts and shares are approximate.", "A shell's centre is the mean energy of the middle 80% of its filled states, over all its element's atoms, and its marks are the means around their 10% and 90% points. Its count includes its share of the bonds, so a formally empty shell has one too.", "Energies are from the Fermi level, and states are counted down to −12 eV, or −17 for Sc 3d, Ga 4s and Ga 4p. A shell may have gaps between its marks, so its centre is a mean and needn't be a level. Weight in a distant band can pull a mark far out, and the centre too.", "Densities of states are of both spins, and are converged to about 5%, except beside narrow peaks and in dips. Those at the Fermi level are averaged over about 0.1 eV, so beside a steep edge they take in its tail.", "The rest of the states lies in shells that aren't named, such as most elements' outer s, or in no orbital, as between the atoms. Most metals' empty p shells aren't projected on, so their neighbours' counts and shares take in part of that weight.", "The d shell of Sc is wide enough to take in part of the neighbours' states, so its weight in the filled states and at the Fermi level can be too high.", "These states are calculated without spin–orbit coupling, which would split Pt 5d."], "structure": {"cell": {"a": 4.7, "c": 23.094}, "sites": [["Sc", "6c", 0, 0, 0.1253], ["Sc", "6c", 0, 0, 0.3756], ["Pt", "6c", 0, 0, 0.2491], ["Ag", "3a", 0, 0, 0], ["Ga", "3b", 0, 0, 0.5]], "relaxed_in": "r²SCAN", "starting_structure": "a calculated one from the Alexandria database"}, "values": {"filled_shells": {"Sc 3d": {"electrons_per_atom": 1.8, "centre_eV": -2.45, "lower_mark_eV": -5.3, "upper_mark_eV": -0.3}, "Pt 5d": {"electrons_per_atom": 9.0, "centre_eV": -3.75, "lower_mark_eV": -4.6, "upper_mark_eV": -2.6}, "Ag 4d": {"electrons_per_atom": 9.7, "centre_eV": -5.68, "lower_mark_eV": -6.0, "upper_mark_eV": -4.5}, "Ga 4s": {"electrons_per_atom": 1.3, "centre_eV": -6.67, "lower_mark_eV": -8.2, "upper_mark_eV": -2.3}, "Ga 4p": {"electrons_per_atom": 2.7, "centre_eV": -2.58, "lower_mark_eV": -5.3, "upper_mark_eV": -0.6}}, "states_at_the_fermi_level_per_eV_per_atom": 0.56, "mean_states_per_eV_per_atom_in_ranges_from_the_fermi_level": {"−1.5 to 0 eV": 0.54, "−0.3 to 0 eV": 0.49, "0 to 0.3 eV": 0.55, "0 to 1.5 eV": 1.1}, "shares_at_the_fermi_level_percent": {"Sc 3d": 59, "Pt 5d": 10, "Ga 4p": 7, "Ag 4d": 1, "Ga 4s": 1, "the rest": 22}, "states_at_the_fermi_level_per_eV_per_atom_of_its_element": {"Sc 3d": 0.65, "Pt 5d": 0.22, "Ag 4d": 0.061, "Ga 4s": 0.033, "Ga 4p": 0.31}}, "ground_state": {"method": "r²SCAN", "program": "our DFT code", "energy_above_hull_meV_per_atom": 33, "magnetic_order": "none"}, "notes_on_the_results": {"notes": ["Within 1.5 eV of the Fermi level the density of states, per eV and atom and averaged over about 0.1 eV, is highest (1.85) at +1.15 eV. It stays above half of that from +0.63 to +1.48 eV. Within 1.5 eV of the Fermi level it is lowest (0.40) at −0.60 eV."]}, "run_times": {"this_property": ["Our DFT code, r²SCAN single point with density of states (8 atoms, 9×9×9 k-mesh, 16×16×16 k-mesh for the density of states): 25 s on 16 vCPUs (AMD EPYC)."]}}